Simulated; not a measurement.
{"formula": "YScO3", "space_group": "Pnma", "property": "spin–orbit splittings at the band edges", "method": {"name": "r²SCAN with spin–orbit coupling", "program": "dft", "known_error": "In our tests on 11 semiconductors with no atom heavier than tellurium, r²SCAN's split-off energies were typically 5% under the measured ones (in Carrier and Wei, arXiv:cond-mat/0403409), while its gaps are usually too narrow, and its spin splittings have had only one test against measurement (Sakano et al., arXiv:1205.3005)."}, "notes": ["The bands, and so the gap, were made self-consistent with spin–orbit coupling, with no atom moved.", "The crystal has an inversion, which with time reversal keeps every level twofold, so no band's spins are split.", "The remaining notes are on the crystal's structure and ground state.", "The gap in r²SCAN is typically 20 to 30% too narrow, by our tests."], "structure": {"cell": {"a": 5.712, "b": 7.912, "c": 5.42}, "sites": [["Y", "4c", 0.0631, 0.25, 0.4801], ["Sc", "4a", 0, 0, 0], ["O", "4c", 0.4433, 0.25, 0.6294], ["O", "8d", 0.194, 0.5678, 0.6912]], "relaxed_in": "r²SCAN", "starting_structure": "a calculated one from the Materials Project"}, "values": {"r²SCAN_gap_without_the_coupling_eV": 5.06, "r²SCAN_gap_with_the_coupling_eV": 5.06, "valence_top_at": "Γ", "conduction_bottom_at": "Γ", "valence_spin_splitting_meV": 0, "valence_spin_splitting_coefficient_α_eV_Å": 0, "conduction_spin_splitting_meV": 0, "conduction_spin_splitting_coefficient_α_eV_Å": 0}, "measured": ["Measured on YScO3 (phase not stated): band gap 5.8 eV (film, co-sputtered on Ge).", "Measured on YScO3 (amorphous): band gap 6.0 eV (film)."], "ground_state": {"method": "r²SCAN", "program": "dft", "energy_above_hull_meV_per_atom": 15, "magnetic_order": "none"}, "notes_on_the_results": {"notes": ["Without the coupling, neither edge is a threefold level that lies clear of the other bands, so no split-off energy is given."]}, "run_times": {"this_property": ["r²SCAN+SOC single point with band energies (20 atoms, 36 k-points, with a search for the band edges): 5.0 min on 16 vCPUs (Intel Xeon)."]}}